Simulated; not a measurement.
{"formula": "C18H11BF2N2O2", "space_group": "P2_1", "property": "electric field gradients and quadrupole couplings", "method": {"name": "r²SCAN+rVV10", "program": "dft", "known_error": "In our tests on 74 crystals, 83 quadrupole couplings of various elements lay typically 10% from the measured ones, and within 25% four times in five, though small ones can be far off."}, "notes": ["The gradients are for atoms at rest. Vzz is the tensor's principal value of largest size. A coupling is the size of eQVzz/h, for the isotope's tabulated quadrupole moment Q (Stone, IAEA, INDC(NDS)-0833, 2021). A site's number counts its element's sites in the structure's order.", "Our tests had no ²H, and no ¹⁴N in a molecule. Where water or a CH₃, NH₃ or NH₄ group turns, a measured coupling is an average, and can be far smaller."], "caution": "Some of these results are doubtful; see the notes after them.", "values": {"sites": {"C1": {"Vzz_1e21_V_per_m2": -2.7, "asymmetry": 0.62}, "C2": {"Vzz_1e21_V_per_m2": 2.42, "asymmetry": 0.24}, "C3": {"Vzz_1e21_V_per_m2": -1.7, "asymmetry": 0.7}, "C4": {"Vzz_1e21_V_per_m2": 2.03, "asymmetry": 0.28}, "C5": {"Vzz_1e21_V_per_m2": 1.97, "asymmetry": 0.33}, "C6": {"Vzz_1e21_V_per_m2": -2.02, "asymmetry": 0.83}, "C7": {"Vzz_1e21_V_per_m2": 2.08, "asymmetry": 0.45}, "C8": {"Vzz_1e21_V_per_m2": 3.55, "asymmetry": 0.12}, "C9": {"Vzz_1e21_V_per_m2": -2.85, "asymmetry": 0.22}, "C10": {"Vzz_1e21_V_per_m2": -0.64, "asymmetry": 0.6}, "C11": {"Vzz_1e21_V_per_m2": -3.51, "asymmetry": 0.65}, "C12": {"Vzz_1e21_V_per_m2": -3.69, "asymmetry": 0.78}, "C13": {"Vzz_1e21_V_per_m2": -3.6, "asymmetry": 0.2}, "C14": {"Vzz_1e21_V_per_m2": 1.58, "asymmetry": 0.55}, "C15": {"Vzz_1e21_V_per_m2": 2.26, "asymmetry": 0.28}, "C16": {"Vzz_1e21_V_per_m2": 3.13, "asymmetry": 0.24}, "C17": {"Vzz_1e21_V_per_m2": 3.6, "asymmetry": 0.13}, "C18": {"Vzz_1e21_V_per_m2": 2.65, "asymmetry": 0.06}, "H1": {"Vzz_1e21_V_per_m2": 2.9, "asymmetry": 0.07, "isotope": "2H", "quadrupole_coupling_size_MHz": 0.2, "highest_NQR_line_MHz": 0.154}, "H2": {"Vzz_1e21_V_per_m2": 3.0, "asymmetry": 0.05, "isotope": "2H", "quadrupole_coupling_size_MHz": 0.207, "highest_NQR_line_MHz": 0.158}, "H3": {"Vzz_1e21_V_per_m2": 2.99, "asymmetry": 0.05, "isotope": "2H", "quadrupole_coupling_size_MHz": 0.206, "highest_NQR_line_MHz": 0.157}, "H4": {"Vzz_1e21_V_per_m2": 2.92, "asymmetry": 0.06, "isotope": "2H", "quadrupole_coupling_size_MHz": 0.202, "highest_NQR_line_MHz": 0.154}, "H5": {"Vzz_1e21_V_per_m2": 2.95, "asymmetry": 0.06, "isotope": "2H", "quadrupole_coupling_size_MHz": 0.204, "highest_NQR_line_MHz": 0.156}, "H6": {"Vzz_1e21_V_per_m2": 2.92, "asymmetry": 0.09, "isotope": "2H", "quadrupole_coupling_size_MHz": 0.202, "highest_NQR_line_MHz": 0.156}, "H7": {"Vzz_1e21_V_per_m2": 2.92, "asymmetry": 0.06, "isotope": "2H", "quadrupole_coupling_size_MHz": 0.202, "highest_NQR_line_MHz": 0.155}, "H8": {"Vzz_1e21_V_per_m2": 2.89, "asymmetry": 0.04, "isotope": "2H", "quadrupole_coupling_size_MHz": 0.2, "highest_NQR_line_MHz": 0.152}, "H9": {"Vzz_1e21_V_per_m2": 2.49, "asymmetry": 0.06, "isotope": "2H", "quadrupole_coupling_size_MHz": 0.172, "highest_NQR_line_MHz": 0.132}, "H10": {"Vzz_1e21_V_per_m2": 2.81, "asymmetry": 0.05, "isotope": "2H", "quadrupole_coupling_size_MHz": 0.194, "highest_NQR_line_MHz": 0.148}, "H11": {"Vzz_1e21_V_per_m2": 2.89, "asymmetry": 0.07, "isotope": "2H", "quadrupole_coupling_size_MHz": 0.2, "highest_NQR_line_MHz": 0.153}, "B": {"Vzz_1e21_V_per_m2": -0.37, "asymmetry": 0.98, "isotope": "11B", "quadrupole_coupling_size_MHz": 0.364, "highest_NQR_line_MHz": 0.209}, "O1": {"Vzz_1e21_V_per_m2": 13.8, "asymmetry": 0.29, "isotope": "17O", "quadrupole_coupling_size_MHz": 8.53, "highest_NQR_line_MHz": 2.52}, "O2": {"Vzz_1e21_V_per_m2": -17.0, "asymmetry": 0.99, "isotope": "17O", "quadrupole_coupling_size_MHz": 10.5, "highest_NQR_line_MHz": 2.79}, "N1": {"Vzz_1e21_V_per_m2": 3.79, "asymmetry": 0.36, "isotope": "14N", "quadrupole_coupling_size_MHz": 1.87, "highest_NQR_line_MHz": 1.57}, "N2": {"Vzz_1e21_V_per_m2": -5.87, "asymmetry": 0.3, "isotope": "14N", "quadrupole_coupling_size_MHz": 2.9, "highest_NQR_line_MHz": 2.39}, "F1": {"Vzz_1e21_V_per_m2": 14.7, "asymmetry": 0.02}, "F2": {"Vzz_1e21_V_per_m2": 14.5, "asymmetry": 0.03}}}, "structure": {"cell": {"a": 7.337, "b": 9.749, "c": 9.728, "beta": 94.12}, "sites": [["C", "2a", 0.0148, 0, 0.3982], ["C", "2a", 0.0458, 0.223, 0.3504], ["C", "2a", 0.0849, 0.6645, 0.7448], ["C", "2a", 0.1095, 0.1193, 0.4396], ["C", "2a", 0.1138, 0.9939, 0.8529], ["C", "2a", 0.1612, 0.8641, 0.9025], ["C", "2a", 0.1631, 0.0869, 0.9596], ["C", "2a", 0.1709, 0.7232, 0.8641], ["C", "2a", 0.2416, 0.0138, 0.0717], ["C", "2a", 0.2685, 0.6553, 0.9748], ["C", "2a", 0.2925, 0.5186, 0.0064], ["C", "2a", 0.3281, 0.7565, 0.0865], ["C", "2a", 0.3378, 0.5865, 0.2508], ["C", "2a", 0.3536, 0.4861, 0.1477], ["C", "2a", 0.38, 0.5541, 0.3884], ["C", "2a", 0.4162, 0.3553, 0.1863], ["C", "2a", 0.4477, 0.4244, 0.4236], ["C", "2a", 0.4671, 0.3252, 0.3225], ["H", "2a", 0.0232, 0.8979, 0.4409], ["H", "2a", 0.0546, 0.0198, 0.7516], ["H", "2a", 0.0938, 0.3274, 0.3479], ["H", "2a", 0.1446, 0.1965, 0.9558], ["H", "2a", 0.2121, 0.1281, 0.5243], ["H", "2a", 0.2953, 0.0475, 0.172], ["H", "2a", 0.3612, 0.6314, 0.4661], ["H", "2a", 0.4232, 0.2774, 0.1075], ["H", "2a", 0.4766, 0.7715, 0.0984], ["H", "2a", 0.4839, 0.4014, 0.531], ["H", "2a", 0.4827, 0.7236, 0.6507], ["B", "2a", 0.2546, 0.4301, 0.7695], ["O", "2a", 0.2569, 0.4158, 0.9223], ["O", "2a", 0.2733, 0.715, 0.2185], ["N", "2a", 0.1016, 0.5266, 0.712], ["N", "2a", 0.2389, 0.8795, 0.0363], ["F", "2a", 0.2286, 0.3007, 0.7152], ["F", "2a", 0.4232, 0.485, 0.7383]], "relaxed_in": "r²SCAN+rVV10", "starting_structure": "a measured one from the Crystallography Open Database"}, "ground_state": {"method": "r²SCAN+rVV10", "program": "dft", "energy_above_hull_meV_per_atom": 261, "magnetic_order": "none"}, "notes_on_the_results": {"notes": ["By Löwdin's projections, B's p orbital along the axis of Vzz holds 0.61 electrons, and the two across it 0.52 each on average. These counts move charge from anions to cations, so they compare only between sites with like neighbours, and to about 0.03 electron. In our tests an imbalance of under 0.2 electron followed the gradient poorly.", "Where the asymmetry is near 1, Vzz's sign and axis say little.", "The remaining notes are on the crystal's structure and ground state.", "In our tests on crystals of molecules, so narrow a gap in r²SCAN+rVV10 was typically 25 to 40% narrower than HSE06's, which may itself be too narrow."]}, "run_times": {"this_property": ["r²SCAN+rVV10 single point with electric field gradients (72 atoms, 60 k-points): 40 s on 16 vCPUs (Intel Xeon).", "r²SCAN+rVV10 single point (72 atoms, 60 k-points): 78 s on 16 vCPUs (Intel Xeon).", "Together these used 31 vCPU-minutes."]}}